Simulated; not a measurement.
{"formula": "Au8GeSb2", "space_group": "C2/m", "property": "electric field gradients and quadrupole couplings", "method": {"name": "r²SCAN", "program": "dft", "known_error": "These runs use's own PAW data, which differ from the ground state's."}, "notes": ["The gradients are for atoms at rest. Vzz is the tensor's principal value of largest size. A coupling is the size of eQVzz/h, for the isotope's tabulated quadrupole moment Q (Stone, IAEA, INDC(NDS)-0833, 2021). A site's number counts its element's sites in the structure's order.", "Spin–orbit coupling is left out, which can move the gradients at and beside Au and Sb. In our tests it moved some heavy elements' by next to nothing, and Bi's in Bi₂Se₃ by over half."], "caution": "Some of these results are doubtful; see the notes after them.", "values": {"sites": {"Au1": {"Vzz_1e21_V_per_m2": 3.19, "asymmetry": 0.02, "Vzz_axis": "at 82° to its shortest bond (to Ge)", "isotope": "197Au", "quadrupole_coupling_size_MHz": 42.2, "highest_NQR_line_MHz": 21.1}, "Au2": {"Vzz_1e21_V_per_m2": 9.42, "asymmetry": 0.91, "Vzz_axis": "at 54° to its shortest bond (to Ge)", "isotope": "197Au", "quadrupole_coupling_size_MHz": 125, "highest_NQR_line_MHz": 70.3}, "Au3": {"Vzz_1e21_V_per_m2": 5.22, "asymmetry": 0.67, "Vzz_axis": "at 84° to its shortest bond (to Sb)", "isotope": "197Au", "quadrupole_coupling_size_MHz": 69.1, "highest_NQR_line_MHz": 37.0}, "Au4": {"Vzz_1e21_V_per_m2": 9.06, "asymmetry": 0.0, "Vzz_axis": "at 55° to its shortest bond (to Ge)", "isotope": "197Au", "quadrupole_coupling_size_MHz": 120, "highest_NQR_line_MHz": 59.9}, "Ge": {"Vzz_1e21_V_per_m2": 1.86, "asymmetry": 0.94, "isotope": "73Ge", "quadrupole_coupling_size_MHz": 8.83, "highest_NQR_line_MHz": 1.36}, "Sb": {"Vzz_1e21_V_per_m2": 3.32, "asymmetry": 0.65, "isotope": "121Sb", "quadrupole_coupling_size_MHz": 43.5, "highest_NQR_line_MHz": 12.2}}}, "structure": {"cell": {"a": 18.979, "b": 4.046, "c": 5.789, "beta": 95.73}, "sites": [["Au", "4i", 0.0757, 0, 0.4139], ["Au", "4i", 0.1348, 0, 0.8918], ["Au", "4i", 0.2652, 0, 0.1864], ["Au", "4i", 0.4656, 0, 0.2603], ["Ge", "2a", 0, 0, 0], ["Sb", "4i", 0.3231, 0, 0.638]], "relaxed_in": "r²SCAN", "starting_structure": "a calculated one from the Alexandria database"}, "ground_state": {"method": "r²SCAN", "program": "dft", "energy_above_hull_meV_per_atom": 91, "magnetic_order": "none"}, "notes_on_the_results": {"notes": ["At Au1, a coarser mesh of k-points changes the gradient by 6%.", "By Löwdin's projections in the DFT code, Au2's d orbitals hold 9.74 electrons, and dxy + dx²−y² − (dxz + dyz)/2 − dz² is −0.03, with z along the axis of Vzz; Au3's d orbitals hold 9.67 electrons, and dxy + dx²−y² − (dxz + dyz)/2 − dz² is −0.02, with z along the axis of Vzz; Au4's d orbitals hold 9.70 electrons, and dxy + dx²−y² − (dxz + dyz)/2 − dz² is −0.01, with z along the axis of Vzz. These counts move charge from anions to cations, so they compare only between sites with like neighbours, and to about 0.03 electron. A positive imbalance makes Vzz more positive, but uneven p orbitals, which aren't counted, often outweigh it.", "The gradient at Au1, Au2, Au3 and Au4 is less sure than the known error says. Those of linear gold(I) were 11 to 38% too small, and those of square-planar gold(III) up to 1.9 mm/s off, most of all where the measured one is near zero.", "At Ge and Sb, a coarser mesh of k-points may change the gradient by up to a quarter, or by 0.04 × 10²¹ V/m² where it is small.", "Where the asymmetry is near 1, Vzz's sign and axis say little."]}, "run_times": {"this_property": ["r²SCAN single point with electric field gradients (11 atoms, 972 k-points): 46 s on 16 vCPUs (Intel Xeon).", "r²SCAN single point with electric field gradients on a coarser k-mesh as a check (11 atoms, 450 k-points): 63 s on 4 vCPUs (Intel Xeon).", "r²SCAN single point (11 atoms, 392 k-points): 37 s on 16 vCPUs (Intel Xeon).", "Together these used 26 vCPU-minutes."]}}